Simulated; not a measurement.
{"material": "amorphous Si₄₂B₃₁Y₂₇ oxynitride with 48% N", "family": "silicate glasses and oxynitrides", "design": {"base": "Si", "second": "B", "second_percent": 31, "third": "Y", "third_percent": 27, "fourth": null, "fourth_percent": 0, "nitrogen": 48}, "nominal_atomic_percent": {"B": 13.03, "N": 27.82, "O": 30.14, "Si": 17.65, "Y": 11.35}, "method": "One cell of this glass, which learned potentials quenched from the melt and DFT then relaxed. One cell's values scatter about the glass's. Springs kept the hot anions from pairing. So fast a quench leaves more disorder than a real glass has, and the composition may really crystallise or unmix. VASP then calculated the cells in r²SCAN+rVV10 at one k-point, without spin. A cell counts as relaxed if no force is over 0.15 eV/Å. A learned potential proposes how the ions follow a strain or a field, and directions in which it slides are pinned. That can leave one cell's modulus a fifth too high. The moduli are Voigt's averages, an upper bound. Neighbours are counted within 1.32 times the cation's usual distance to its three nearest anions, and their means are over the cations. The mean bond length averages each kind of bond's median. The formation energy is from the elements' crystals and molecules, whose runs had their own cutoff and k-meshes, with no correction. The electrons' responses are plain r²SCAN's. The spectrum is of independent electrons on a finer mesh, with the empty bands raised by HSE06's shift. Tauc's line is fitted where α is 30,000 to 200,000 per cm, and no gap is given where it ends well below the cells' lowest transitions. The index is at 633 nm, from ε∞ in a finite field, with that spectrum's dispersion.", "check_against_measurements": {"summary": "Against measurements on dense films and bulk glasses of oxides and oxynitrides, this method's mean error, and its root-mean-square error in a change, were: density 1% low and 5% (45 cases); Young's modulus 18% low and 21% (29 cases); index 1% high and 3% (34 cases); dielectric constant κ 3% low and 37% (76 cases); Tauc gap 13% low and 23% (31 cases, and 1 with no value). Over amorphous materials of all sorts, they were 1% high and 2% for 50 bond lengths, and 1% high and 13% for 53 coordination numbers. No formation energy or thermal conductivity was compared.", "properties": {"density": {"bar": "met", "least_change_taken_as_resolved": "12%"}, "Young's modulus": {"bar": "missed, with an error in a change of 21% (23% among films), against a bar of 11% and 64% for predicting no change", "least_change_taken_as_resolved": "26%"}, "refractive index": {"bar": "missed, with an error in a change of 4.1% among films, against a bar of 3.5% and 19% for predicting no change", "least_change_taken_as_resolved": "7%"}, "dielectric constant κ": {"bar": "missed, with an error in a change of 37% (45% among films), against a bar of 15% and 90% for predicting no change", "least_change_taken_as_resolved": "57%"}, "Tauc gap": {"bar": "missed, with an error in a change of 23%, against a bar of 9% and 39% for predicting no change", "least_change_taken_as_resolved": "26%"}, "mean bond length": {"bar": "missed, with an error in a change of 2.7% among films, against a bar of 2% and 22% for predicting no change", "least_change_taken_as_resolved": "4%"}, "mean coordination number": {"bar": "missed, with an error in a change of 13% (15% among films), against a bar of 10% and 69% for predicting no change", "least_change_taken_as_resolved": "17%"}}}, "caution": "Some of these results are doubtful; see the notes after them.", "atoms_in_the_cell": {"B": 13, "N": 27, "O": 31, "Si": 17, "Y": 12}, "density_g_per_cm3": 3.443, "youngs_modulus_gpa": 110.565, "mean_coordination": 4.357, "mean_bond_length_angstrom": 1.917, "formation_energy_ev_per_atom": -2.216, "static_dielectric_constant": 10.07, "refractive_index": 1.884, "tauc_gap_ev": 4.665, "bulk_modulus_gpa": 91.525, "shear_modulus_gpa": 42.569, "electronic_dielectric_constant": 3.452, "hse06_gap_between_levels_at_gamma_ev": 4.096, "failures": [], "structure_from_the_learned_potential": {"cubic_cell_side_angstrom": 10.713, "positions_angstrom": {"B": [[7.529, 10.374, 6.355], [1.631, 8.448, 3.257], [2.457, 1.018, 0.947], [3.077, 6.967, 1.556], [7.483, 8.118, 7.136], [8.505, 4.298, 2.154], [6.896, 7.128, 10.333], [1.606, 3.25, 1.606], [7.331, 1.811, 5.422], [3.855, 0.332, 7.573], [4.86, 0.637, 1.57], [4.372, 5.301, 3.14], [5.442, 6.886, 2.987]], "N": [[6.543, 7.184, 6.487], [1.47, 1.935, 1.507], [1.921, 10.448, 0.551], [0.957, 0.597, 8.641], [8.522, 4.082, 3.549], [7.13, 0.401, 5.241], [3.872, 1.323, 0.839], [6.478, 7.795, 2.746], [6.216, 2.716, 5.387], [3.052, 6.844, 0.134], [5.536, 5.765, 4.001], [9.461, 4.409, 1.143], [7.563, 5.782, 10.218], [8.743, 7.857, 7.755], [9.187, 8.204, 5.053], [6.78, 9.447, 7.202], [3.863, 8.005, 6.76], [6.501, 3.384, 8.063], [4.147, 6.545, 2.414], [9.127, 4.097, 8.937], [7.029, 2.867, 10.546], [8.734, 2.253, 5.615], [5.568, 7.353, 9.926], [2.844, 10.572, 6.606], [6.128, 1.293, 2.068], [2.367, 8.809, 4.324], [8.486, 9.54, 2.531]], "O": [[3.272, 2.935, 9.209], [10.186, 9.88, 10.414], [4.074, 10.551, 8.817], [0.287, 8.86, 2.946], [0.377, 1.12, 6.261], [6.828, 0.312, 10.359], [1.957, 7.574, 2.145], [8.855, 6.906, 2.228], [10.704, 4.018, 5.693], [7.675, 8.187, 0.162], [3.681, 5.623, 8.642], [4.747, 1.396, 7.306], [4.11, 3.869, 6.858], [4.006, 4.037, 3.069], [10.694, 6.013, 4.101], [7.052, 4.574, 1.813], [8.393, 5.008, 5.926], [1.718, 8.763, 9.3], [2.254, 5.517, 5.47], [4.756, 9.98, 1.78], [4.945, 9.442, 5.145], [0.414, 9.204, 6.823], [8.837, 1.388, 1.212], [9.974, 0.07, 4.226], [1.526, 4.405, 8.038], [5.061, 4.757, 0.003], [8.873, 10.541, 6.768], [10.492, 6.184, 10.206], [0.208, 6.632, 6.699], [8.727, 1.547, 8.695], [1.665, 4.499, 1.65]], "Si": [[1.204, 10.622, 7.13], [3.278, 9.186, 5.603], [9.15, 3.83, 5.081], [7.31, 1.39, 0.812], [1.012, 10.133, 9.861], [9.98, 8.033, 6.537], [0.674, 5.55, 5.458], [5.448, 8.542, 6.484], [7.868, 2.88, 8.995], [7.882, 8.125, 1.823], [4.407, 6.146, 10.093], [3.1, 4.107, 8.201], [6.643, 4.49, 0.24], [9.271, 5.099, 10.339], [9.614, 0.802, 5.623], [5.453, 2.83, 6.846], [9.591, 9.198, 3.787]], "Y": [[6.307, 10.041, 3.404], [0.151, 6.085, 1.955], [8.41, 10.037, 9.168], [4.224, 5.969, 5.871], [7.622, 5.57, 7.8], [3.785, 9.212, 10.548], [0.05, 2.652, 8.043], [7.875, 6.378, 4.238], [5.997, 3.274, 3.308], [10.52, 0.232, 1.701], [4.978, 1.809, 9.697], [1.443, 6.686, 8.911]]}}, "structure_relaxed_by_dft": {"cubic_cell_side_angstrom": 10.727, "positions_angstrom": {"B": [[7.519, 10.403, 6.341], [1.63, 8.442, 3.24], [2.458, 1.112, 0.954], [3.085, 6.97, 1.508], [7.493, 8.128, 7.126], [8.538, 4.304, 2.178], [6.948, 7.114, 10.317], [1.637, 3.339, 1.58], [7.338, 1.828, 5.389], [3.85, 0.314, 7.587], [4.84, 0.684, 1.583], [4.294, 5.33, 3.182], [5.407, 6.884, 2.967]], "N": [[6.538, 7.177, 6.483], [1.468, 2.016, 1.539], [1.925, 10.559, 0.535], [0.914, 0.583, 8.639], [8.571, 4.148, 3.578], [7.085, 0.424, 5.246], [3.877, 1.43, 0.88], [6.446, 7.798, 2.723], [6.225, 2.75, 5.372], [3.126, 6.868, 0.086], [5.499, 5.768, 4.005], [9.487, 4.423, 1.16], [7.617, 5.763, 10.248], [8.749, 7.855, 7.747], [9.203, 8.182, 5.047], [6.783, 9.456, 7.177], [3.857, 8.0, 6.798], [6.506, 3.343, 8.072], [4.114, 6.543, 2.403], [9.15, 4.081, 8.947], [7.061, 2.867, 10.558], [8.755, 2.253, 5.582], [5.654, 7.319, 9.811], [2.841, 10.556, 6.622], [6.136, 1.297, 2.068], [2.342, 8.744, 4.345], [8.473, 9.532, 2.539]], "O": [[3.264, 2.885, 9.21], [10.184, 9.938, 10.473], [4.049, 10.574, 8.854], [0.278, 8.855, 2.924], [0.393, 1.108, 6.244], [6.855, 0.311, 10.38], [1.972, 7.635, 2.064], [8.841, 6.893, 2.27], [0.003, 4.039, 5.733], [7.701, 8.175, 0.168], [3.719, 5.584, 8.631], [4.78, 1.348, 7.303], [4.108, 3.809, 6.873], [3.898, 4.064, 3.158], [0.169, 6.017, 4.085], [7.066, 4.532, 1.837], [8.411, 5.019, 5.963], [1.682, 8.78, 9.371], [2.311, 5.499, 5.64], [4.687, 10.038, 1.814], [4.93, 9.412, 5.136], [0.408, 9.2, 6.831], [8.843, 1.414, 1.263], [9.98, 0.041, 4.223], [1.521, 4.396, 8.083], [5.102, 4.779, 0.012], [8.871, 10.561, 6.741], [10.529, 6.178, 10.196], [0.216, 6.636, 6.713], [8.737, 1.533, 8.698], [1.701, 4.595, 1.541]], "Si": [[1.198, 10.619, 7.138], [3.258, 9.155, 5.616], [9.176, 3.849, 5.105], [7.323, 1.4, 0.823], [0.993, 10.176, 9.897], [9.99, 8.029, 6.537], [0.734, 5.555, 5.499], [5.441, 8.54, 6.5], [7.885, 2.873, 8.999], [7.875, 8.114, 1.832], [4.467, 6.152, 10.054], [3.1, 4.073, 8.21], [6.685, 4.487, 0.253], [9.318, 5.079, 10.354], [9.639, 0.804, 5.614], [5.467, 2.791, 6.843], [9.593, 9.178, 3.774]], "Y": [[6.284, 10.054, 3.397], [0.152, 6.135, 1.951], [8.437, 10.055, 9.178], [4.298, 5.933, 5.961], [7.647, 5.6, 7.836], [3.742, 9.259, 10.59], [0.056, 2.656, 8.021], [7.809, 6.374, 4.263], [5.884, 3.289, 3.297], [10.541, 0.299, 1.739], [5.005, 1.809, 9.702], [1.469, 6.698, 8.9]]}}, "notes_on_the_results": {"known_limit": "Over the 6 cells of amorphous Si₄₂B₃₁Y₂₇ oxynitride with 48% N, 7 of the 78 B atoms have only two neighbours. The learned potential's fast quench often leaves such atoms, so boron's coordination here, and the properties that depend on it, needn't be a real glass's."}, "run_times": ["melt and quench on the learned potential PET-MAD-S 1.6 (with VASP's single points, to correct its pressure), 6 runs (100 to 102 atoms): 3,353 to 6,913 s each on 4 vCPUs (AMD EPYC, Intel Xeon).", "r²SCAN+rVV10 relaxation in VASP, 6 runs (100 to 102 atoms): 439 to 975 s each on 16 vCPUs (AMD EPYC).", "r²SCAN response to a field in VASP, 4 runs (100 atoms): 870 to 2,085 s each on 16 vCPUs (AMD EPYC, Intel Xeon).", "r²SCAN+rVV10 force constants in VASP, 4 runs (100 atoms): 542 to 819 s each on 16 vCPUs (AMD EPYC).", "r²SCAN+rVV10 elastic constants in VASP, 6 runs (100 to 102 atoms): 599 to 1,004 s each on 16 vCPUs (AMD EPYC, Intel Xeon).", "HSE06 levels in VASP, 4 runs (100 atoms): 132 to 226 s each on 16 vCPUs (AMD EPYC).", "r²SCAN optical spectrum in VASP, 4 runs (100 atoms): 481 to 741 s each on 16 vCPUs (AMD EPYC, Intel Xeon).", "r²SCAN response to a field in VASP (again, by damped steps, as the Born charges had missed their sum rule) (100 atoms): 2,538 s on 16 vCPUs (AMD EPYC)."]}